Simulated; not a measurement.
{"formula": "Ta3Co3N", "space_group": "Fd-3m", "property": "relaxed structure and formation energy", "method": {"name": "r²SCAN", "program": "dft", "known_error": "On magnetic metals in our tests, it missed measured formation enthalpies by 0.08 eV per atom and volumes by 2% on average. Its competing phases and elements may have used any of our builds. Put on one zero, their energies agreed within 0.13 meV per atom in nine of ten, but about one magnetic run in fifty ended in another state."}, "notes": ["A learned potential took the relaxation's first steps, and DFT finished it. No distortion of lower symmetry was looked for, except any that an order of spins or orbitals brings, so the crystal may be unstable against one.", "The values with spin–orbit coupling rest on a further run, with no atom moved and the spins started along c. All the others leave it out.", "The hull is built from a list of measured and predicted phases of these elements, in the same method. Most of those were relaxed by a learned potential and then loosely by DFT, which in a few left the potential's cell as it was.", "In our tests the cohesive energies of 22 transition metals missed by 0.4 eV per atom on average, and a compound carries its elements' errors in proportion.", "The states at the Fermi level are averaged over about 0.1 eV.", "A label such as Co1 counts that element's sites, in the structure's order.", "The formation energy is relative to bcc Ta, ferromagnetic fcc Co (lower in r²SCAN than its usual form) and N₂ molecules.", "Our list of phases has no other structure of this formula, so none was compared.", "r²SCAN can give a metal moments that are too large, or that the real one lacks, and can choose the wrong order.", "r²SCAN puts the magnetic metals Cr, Fe and Co too low in energy beside many of their compounds, so this crystal's energy above the hull may be too high."], "values": {"formation_energy_eV_per_atom": -0.487, "energy_above_hull_meV_per_atom": 39, "cohesive_energy_eV_per_atom": 6.61, "band_gap_eV": 0.0, "states_at_fermi_level_per_eV_per_atom": 0.76, "unenhanced_sommerfeld_coefficient_mJ_per_K2_per_mol_of_atoms": 1.8, "density_g_per_cm3": 13.69, "volume_Å3_per_atom": 12.71, "magnetic_order": "ferromagnetic", "kind_of_order_is_decided_in_this_method": true, "net_moment_μB_per_formula_unit": 4.67, "formation_energy_with_spin_orbit_eV_per_atom": -0.492, "band_gap_with_spin_orbit_eV": 0.0, "states_at_fermi_level_with_spin_orbit_per_eV_per_atom": 0.77, "dimensions_of_bonding": 3, "is_polar": false, "nearest_neighbours_Å": {"Ta–N": 2.14, "Co–Co": 2.41}, "neighbours": {"Ta": "2 N at 2.14 Å (137° apart), 6 Co (2 at 2.74 and 4 at 2.84 Å) and 8 Ta (4 at 2.95 and 4 at 3.09 Å)", "Co1": "6 Co at 2.41 Å and 6 Ta at 2.84 Å [icosahedron]", "Co2": "6 Co (3 at 2.41 and 3 at 2.50 Å) and 6 Ta (3 at 2.74 and 3 at 2.84 Å) [icosahedron]", "N": "6 Ta at 2.14 Å [NTa₆ octahedron]"}, "lowest_mixture_of_other_formulas": [{"formula": "Ta4Co2N", "space_group": "Fd-3m", "share_of_atoms": 0.667, "formation_energy_eV_per_atom": -0.595, "structure_is_from": "the Materials Project"}, {"formula": "Co", "share_of_atoms": 0.238}, {"formula": "TaN", "space_group": "P-62m", "share_of_atoms": 0.095, "formation_energy_eV_per_atom": -1.359, "structure_is_from": "the Materials Project"}], "energy_above_that_mixture_meV_per_atom": 39}, "structure": {"origin_choice": 2, "cell": {"a": 11.25}, "sites": [["Ta", "48f", 0.4306, 0.125, 0.125], ["Co", "16c", 0, 0, 0], ["Co", "32e", 0.2037, 0.2037, 0.2037], ["N", "16d", 0.5, 0.5, 0.5]], "relaxed_in": "r²SCAN", "before_relaxation": {"source": "a calculated one from the Alexandria database", "space_group": "Fd-3m", "origin_choice": 2, "cell": {"a": 11.244}, "sites": [["Ta", "48f", 0.426, 0.125, 0.125], ["Co", "16c", 0, 0, 0], ["Co", "32e", 0.206, 0.206, 0.206], ["N", "16d", 0.5, 0.5, 0.5]]}}, "run_times": {"relaxation_and_ground_state": ["The learned potential PET-OMat, first guess at the structure, which DFT may not use (28 atoms): 9 s on 4 vCPUs (AMD EPYC).", "r²SCAN single point, 2 runs (28 atoms): 8 s (5×5×5 k-mesh, light settings) and 9 s (3×3×3 k-mesh, spin-polarised) on 4 vCPUs (AMD EPYC).", "r²SCAN single point, 13 runs (spin-polarised): from 8 s (28 atoms, 128 k-points, light settings) to 2.0 min (56 atoms, 64 k-points, light settings) on 16 vCPUs, summing to 7.1 min.", "r²SCAN relaxation, 5 runs (28 atoms, 5×5×5 k-mesh): from 13 s (spin-polarised, 6 steps) to 45 s (spin-polarised, 7 steps) on 16 vCPUs, summing to 2.2 min.", "r²SCAN single point with band energies (28 atoms, 7×7×7 k-mesh, bands at 47 k-points, spin-polarised): 29 s on 16 vCPUs (AMD EPYC).", "r²SCAN single point with density of states (28 atoms, 4×4×4 k-mesh, 8×8×8 k-mesh for the density of states, spin-polarised): 13 s on 16 vCPUs (AMD EPYC).", "r²SCAN+SOC single point with density of states (28 atoms, 4×4×4 k-mesh, 8×8×8 k-mesh for the density of states): 2.7 min on 16 vCPUs (Intel Xeon).", "Together these used 3.4 vCPU-hours."]}}